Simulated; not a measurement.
{"series": "the reactions of one O vacancy (at O176, a vacancy of O) in a stack of amorphous SiO₂ on amorphous InGaZnO₄ (model 2), by the reagent", "what_changes": "the reagent", "about": "These values are gathered from the members' own records, and the series may have further members that aren't given here. A pair of members is compared in the methods that have both. The methods disagree on it if two put it in opposite orders, each by more than any stated margin, and it's otherwise too close to tell if one is within that margin. Signs are counted likewise. A percentage is null where the mean size is within the margin. Agreement between methods doesn't show that they're right.", "quantities": [{"quantity": "the barrier from the start, in eV", "methods_and_checks": [{"for": ["H that leaves", "a proton that strips its H"], "about": "Plane-wave PAW DFT, with waves that fade out about a cutoff of 510 eV and end at 561, the one k-point (¼, ¼, ¼) and 0.01 eV of Gaussian smearing. A learned potential proposed each route, and r²SCAN and HSE06 each relaxed its ends and its elastic band, unless a member's note says otherwise. The other hybrids are single points on HSE06's path, and the other functionals on r²SCAN's. Each member has its own lowest route, so the partner atoms can differ, as well as what the series changes. A route has a start and an end. Each is this route's own local minimum, with the reactants or the products side by side, and their lowest form can lie well under it. Against 10 measured activation energies of H₂'s reaction with dangling bonds and of the H's loss, with zero-point terms, HSE06 was 0.35 eV off on average (16% of their size). That missed our marks, but beat predicting no change between like cases. The others' mean misses were: HISS 0.36 eV (17%), r²SCAN 0.39 eV (18%). At the Si and Ge of a channel, its barriers counted from H₂ in the gas were on average 0.33 eV too low (21%), and its energies to free an H atom 0.48 eV too high (18%). Some of the measured barriers count from H₂ dissolved in the oxide, which could move that first error by 0.1 eV (6%) either way. Those are all in Si, SiGe, SiC or SiO₂, and no other material's, passivant's or step's energy was checked."}, {"for": ["H₂"], "about": "Plane-wave PAW DFT, with waves that fade out about a cutoff of 510 eV and end at 561, the one k-point (¼, ¼, ¼) and 0.01 eV of Gaussian smearing. A learned potential proposed each route, and r²SCAN and HSE06 each relaxed its ends and its elastic band, unless a member's note says otherwise. The other hybrids are single points on HSE06's path, and the other functionals on r²SCAN's. Each member has its own lowest route, so the partner atoms can differ, as well as what the series changes. A route has a start and an end. Each is this route's own local minimum, with the reactants or the products side by side, and their lowest form can lie well under it. A site alone was relaxed once from the clean stack's structure, with no search for lower forms. Against 10 measured activation energies of H₂'s reaction with dangling bonds and of the H's loss, with zero-point terms, HSE06 was 0.35 eV off on average (16% of their size). That missed our marks, but beat predicting no change between like cases. The others' mean misses were: HISS 0.36 eV (17%), r²SCAN 0.39 eV (18%). At the Si and Ge of a channel, its barriers counted from H₂ in the gas were on average 0.33 eV too low (21%), and its energies to free an H atom 0.48 eV too high (18%). Some of the measured barriers count from H₂ dissolved in the oxide, which could move that first error by 0.1 eV (6%) either way. Those are all in Si, SiGe, SiC or SiO₂, and no other material's, passivant's or step's energy was checked."}], "members": [{"member": "H that leaves", "note": "The step is H in the O vacancy → the vacancy + H on a nearby anion, in a cell of charge +1. In r²SCAN another route's end, with the products placed otherwise, lies 0.93 eV under this one's, so the barrier from there is that much higher. The two paths differ in whether Ga9–O103, In35–O94, In37–O139, Zn42–O236, Zn53–O73, Zn43–O236, Zn42–O94, Zn47–O103 and Zn53–O139 change, so some of the functionals' spread may come from that. HSE06's end relaxed to another structure than r²SCAN's, with an atom over 0.7 Å away, so their reaction energies and the barriers from there can't be compared.", "HSE06": 2.69, "HISS": 3.03, "r²SCAN": 2.72}, {"member": "H₂", "note": "The step is the O vacancy + H₂ → 2 H on its cations.", "HSE06": 0.57, "HISS": 0.6, "r²SCAN": 0.51, "r²SCAN+rVV10": 0.52, "RPBE": 0.6}, {"member": "a proton that strips its H", "note": "The step is H in the O vacancy + H on a nearby anion → the vacancy + H₂, in a cell of charge +2. In r²SCAN another route's start, with the reactants placed otherwise, lies 1.01 eV under this one's, so the barrier from there is that much higher. The two paths differ in whether Zn42–H246 changes, so some of the functionals' spread may come from that.", "HSE06": 0.28, "HISS": 0.32, "r²SCAN": 0.22}], "agreement": {"margin": 0.05, "all methods": {"on_each_member's_sign": {"agree": 3, "disagree": 0}, "on_each_pair's_order": {"agree": 3, "disagree": 0}}, "HISS against HSE06": {"on_each_member's_sign": {"agree": 3, "disagree": 0}, "on_each_pair's_order": {"agree": 3, "disagree": 0}, "mean_difference": 0.137, "mean_absolute_difference_as_percent_of_the_mean_size": 11.6, "mean_absolute_difference_in_changes_between_members_as_percent_of_their_mean_size": 12.9}, "r²SCAN against HSE06": {"on_each_member's_sign": {"agree": 3, "disagree": 0}, "on_each_pair's_order": {"agree": 3, "disagree": 0}, "mean_difference": -0.03, "mean_absolute_difference_as_percent_of_the_mean_size": 4.2, "mean_absolute_difference_in_changes_between_members_as_percent_of_their_mean_size": 3.7}}}, {"quantity": "the reverse barrier, in eV", "methods_and_checks": [{"for": ["H that leaves", "a proton that strips its H"], "about": "Plane-wave PAW DFT, with waves that fade out about a cutoff of 510 eV and end at 561, the one k-point (¼, ¼, ¼) and 0.01 eV of Gaussian smearing. A learned potential proposed each route, and r²SCAN and HSE06 each relaxed its ends and its elastic band, unless a member's note says otherwise. The other hybrids are single points on HSE06's path, and the other functionals on r²SCAN's. Each member has its own lowest route, so the partner atoms can differ, as well as what the series changes. A route has a start and an end. Each is this route's own local minimum, with the reactants or the products side by side, and their lowest form can lie well under it. Against 10 measured activation energies of H₂'s reaction with dangling bonds and of the H's loss, with zero-point terms, HSE06 was 0.35 eV off on average (16% of their size). That missed our marks, but beat predicting no change between like cases. The others' mean misses were: HISS 0.36 eV (17%), r²SCAN 0.39 eV (18%). At the Si and Ge of a channel, its barriers counted from H₂ in the gas were on average 0.33 eV too low (21%), and its energies to free an H atom 0.48 eV too high (18%). Some of the measured barriers count from H₂ dissolved in the oxide, which could move that first error by 0.1 eV (6%) either way. Those are all in Si, SiGe, SiC or SiO₂, and no other material's, passivant's or step's energy was checked."}, {"for": ["H₂"], "about": "Plane-wave PAW DFT, with waves that fade out about a cutoff of 510 eV and end at 561, the one k-point (¼, ¼, ¼) and 0.01 eV of Gaussian smearing. A learned potential proposed each route, and r²SCAN and HSE06 each relaxed its ends and its elastic band, unless a member's note says otherwise. The other hybrids are single points on HSE06's path, and the other functionals on r²SCAN's. Each member has its own lowest route, so the partner atoms can differ, as well as what the series changes. A route has a start and an end. Each is this route's own local minimum, with the reactants or the products side by side, and their lowest form can lie well under it. A site alone was relaxed once from the clean stack's structure, with no search for lower forms. Against 10 measured activation energies of H₂'s reaction with dangling bonds and of the H's loss, with zero-point terms, HSE06 was 0.35 eV off on average (16% of their size). That missed our marks, but beat predicting no change between like cases. The others' mean misses were: HISS 0.36 eV (17%), r²SCAN 0.39 eV (18%). At the Si and Ge of a channel, its barriers counted from H₂ in the gas were on average 0.33 eV too low (21%), and its energies to free an H atom 0.48 eV too high (18%). Some of the measured barriers count from H₂ dissolved in the oxide, which could move that first error by 0.1 eV (6%) either way. Those are all in Si, SiGe, SiC or SiO₂, and no other material's, passivant's or step's energy was checked."}], "members": [{"member": "H that leaves", "note": "The step is H in the O vacancy → the vacancy + H on a nearby anion, in a cell of charge +1. The two functionals' paths differ, so only the values on HSE06's are given here. In r²SCAN another route's end, with the products placed otherwise, lies 0.93 eV under this one's, so the barrier from there is that much higher. The two paths differ in whether Ga9–O103, In35–O94, In37–O139, Zn42–O236, Zn53–O73, Zn43–O236, Zn42–O94, Zn47–O103 and Zn53–O139 change, so some of the functionals' spread may come from that. HSE06's end relaxed to another structure than r²SCAN's, with an atom over 0.7 Å away, so their reaction energies and the barriers from there can't be compared.", "HSE06": 0.85, "HISS": 0.87}, {"member": "H₂", "note": "The step is the O vacancy + H₂ → 2 H on its cations.", "HSE06": 1.48, "HISS": 1.74, "r²SCAN": 1.44, "r²SCAN+rVV10": 1.43, "RPBE": 1.14}, {"member": "a proton that strips its H", "note": "The step is H in the O vacancy + H on a nearby anion → the vacancy + H₂, in a cell of charge +2. In r²SCAN another route's start, with the reactants placed otherwise, lies 1.01 eV under this one's, so the barrier from there is that much higher. The two paths differ in whether Zn42–H246 changes, so some of the functionals' spread may come from that."}]}, {"quantity": "the reaction energy, in eV", "methods_and_checks": [{"for": ["H that leaves", "a proton that strips its H"], "about": "Plane-wave PAW DFT, with waves that fade out about a cutoff of 510 eV and end at 561, the one k-point (¼, ¼, ¼) and 0.01 eV of Gaussian smearing. A learned potential proposed each route, and r²SCAN and HSE06 each relaxed its ends and its elastic band, unless a member's note says otherwise. The other hybrids are single points on HSE06's path, and the other functionals on r²SCAN's. Each member has its own lowest route, so the partner atoms can differ, as well as what the series changes. A route has a start and an end. Each is this route's own local minimum, with the reactants or the products side by side, and their lowest form can lie well under it. Against 10 measured activation energies of H₂'s reaction with dangling bonds and of the H's loss, with zero-point terms, HSE06 was 0.35 eV off on average (16% of their size). That missed our marks, but beat predicting no change between like cases. The others' mean misses were: HISS 0.36 eV (17%), r²SCAN 0.39 eV (18%). At the Si and Ge of a channel, its barriers counted from H₂ in the gas were on average 0.33 eV too low (21%), and its energies to free an H atom 0.48 eV too high (18%). Some of the measured barriers count from H₂ dissolved in the oxide, which could move that first error by 0.1 eV (6%) either way. Those are all in Si, SiGe, SiC or SiO₂, and no other material's, passivant's or step's energy was checked."}, {"for": ["H₂"], "about": "Plane-wave PAW DFT, with waves that fade out about a cutoff of 510 eV and end at 561, the one k-point (¼, ¼, ¼) and 0.01 eV of Gaussian smearing. A learned potential proposed each route, and r²SCAN and HSE06 each relaxed its ends and its elastic band, unless a member's note says otherwise. The other hybrids are single points on HSE06's path, and the other functionals on r²SCAN's. Each member has its own lowest route, so the partner atoms can differ, as well as what the series changes. A route has a start and an end. Each is this route's own local minimum, with the reactants or the products side by side, and their lowest form can lie well under it. A site alone was relaxed once from the clean stack's structure, with no search for lower forms. Against 10 measured activation energies of H₂'s reaction with dangling bonds and of the H's loss, with zero-point terms, HSE06 was 0.35 eV off on average (16% of their size). That missed our marks, but beat predicting no change between like cases. The others' mean misses were: HISS 0.36 eV (17%), r²SCAN 0.39 eV (18%). At the Si and Ge of a channel, its barriers counted from H₂ in the gas were on average 0.33 eV too low (21%), and its energies to free an H atom 0.48 eV too high (18%). Some of the measured barriers count from H₂ dissolved in the oxide, which could move that first error by 0.1 eV (6%) either way. Those are all in Si, SiGe, SiC or SiO₂, and no other material's, passivant's or step's energy was checked."}], "members": [{"member": "H that leaves", "note": "The step is H in the O vacancy → the vacancy + H on a nearby anion, in a cell of charge +1. The two functionals' paths differ, so only the values on HSE06's are given here. In r²SCAN another route's end, with the products placed otherwise, lies 0.93 eV under this one's, so the barrier from there is that much higher. The two paths differ in whether Ga9–O103, In35–O94, In37–O139, Zn42–O236, Zn53–O73, Zn43–O236, Zn42–O94, Zn47–O103 and Zn53–O139 change, so some of the functionals' spread may come from that. HSE06's end relaxed to another structure than r²SCAN's, with an atom over 0.7 Å away, so their reaction energies and the barriers from there can't be compared.", "HSE06": 1.84, "HISS": 2.16}, {"member": "H₂", "note": "The step is the O vacancy + H₂ → 2 H on its cations.", "HSE06": -0.91, "HISS": -1.14, "r²SCAN": -0.93, "r²SCAN+rVV10": -0.91, "RPBE": -0.53}, {"member": "a proton that strips its H", "note": "The step is H in the O vacancy + H on a nearby anion → the vacancy + H₂, in a cell of charge +2. In r²SCAN another route's start, with the reactants placed otherwise, lies 1.01 eV under this one's, so the barrier from there is that much higher. The two paths differ in whether Zn42–H246 changes, so some of the functionals' spread may come from that.", "HSE06": -0.3}]}]}